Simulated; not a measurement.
{"material": "amorphous Fe₇₂B₂₀W₈", "nominal_atomic_percent": {"B": 20.0, "Fe": 72.0, "W": 8.0}, "how_its_cells_were_made": "The learned potential PET-OMat-S 1.0 cooled 4 melts of about 100 atoms (starting temperature 3500 to 4000 K) at 96 to 110 K/ps, with its pressure corrected to DFT's, to 45% of their starting temperature, and then to 300 K in a few ps. VASP, in r²SCAN at one k-point, with collinear spin from a ferromagnetic start, then relaxed each glass's atoms and volume at 0 K. So fast a quench leaves more disorder than a real glass has, and the composition may really crystallise or unmix.", "cell": "Number 2 of 4. One cell's values scatter about the glass's.", "atoms_in_the_cell": {"B": 20, "Fe": 72, "W": 8}, "structure": {"method": "A learned potential's quench, relaxed in r²SCAN by VASP.", "cubic_cell_side_angstrom": 10.294, "positions_angstrom": {"B": [[9.24, 6.83, 8.06], [6.52, 8.24, 8.2], [1.74, 9.91, 4.62], [7.98, 7.01, 2.41], [2.35, 0.02, 9.19], [0.46, 4.81, 0.33], [8.33, 9.74, 6.01], [9.12, 9.61, 9.73], [7.34, 5.09, 6.1], [0.43, 7.15, 7.16], [2.55, 8.83, 1.44], [3.34, 5.14, 5.33], [5.91, 4.96, 9.15], [8.3, 1.76, 8.24], [9.21, 2.59, 5.35], [4.11, 6.64, 5.91], [4.06, 1.91, 7.91], [2.34, 2.37, 5.24], [7.62, 2.52, 2.61], [0.46, 6.31, 5.51]], "Fe": [[4.4, 3.41, 9.27], [9.3, 4.82, 5.0], [7.22, 1.4, 6.28], [7.42, 6.23, 4.37], [6.25, 9.42, 6.37], [4.84, 5.01, 0.62], [8.9, 3.52, 0.96], [0.59, 4.83, 2.52], [5.82, 3.59, 7.03], [1.63, 6.86, 1.59], [7.3, 3.46, 9.24], [4.66, 10.27, 1.82], [6.02, 6.19, 2.42], [5.66, 7.09, 9.83], [9.79, 9.59, 4.59], [9.85, 7.04, 3.62], [6.32, 9.82, 10.08], [0.76, 2.94, 6.74], [3.03, 6.62, 9.66], [4.03, 3.25, 4.39], [7.84, 9.99, 8.13], [5.5, 9.81, 4.03], [3.16, 8.84, 3.32], [8.39, 3.49, 7.03], [0.27, 0.67, 8.93], [5.36, 5.07, 5.12], [3.21, 3.52, 6.79], [8.73, 7.47, 6.12], [3.76, 8.93, 10.08], [6.34, 8.35, 1.71], [6.15, 7.05, 6.22], [9.12, 5.13, 9.31], [8.16, 7.75, 9.56], [0.93, 9.09, 2.77], [7.22, 3.4, 4.71], [7.2, 0.37, 2.15], [8.27, 4.89, 2.71], [9.97, 0.9, 2.09], [4.21, 1.07, 9.98], [7.27, 5.95, 7.99], [1.82, 2.77, 3.03], [9.92, 2.96, 8.96], [7.58, 8.61, 4.12], [8.21, 1.02, 4.2], [2.28, 6.25, 6.82], [0.61, 1.41, 4.63], [4.02, 7.33, 1.66], [2.27, 2.12, 9.03], [0.89, 2.66, 0.71], [5.04, 7.45, 4.09], [8.35, 1.22, 10.26], [5.73, 1.75, 3.41], [1.08, 8.29, 5.62], [1.46, 4.44, 4.92], [7.28, 5.56, 0.52], [5.96, 3.95, 2.69], [6.13, 1.49, 8.49], [2.06, 8.51, 8.01], [4.37, 5.43, 7.85], [10.19, 5.17, 7.17], [2.2, 0.6, 1.14], [9.92, 8.99, 7.69], [9.57, 2.98, 3.35], [4.5, 7.77, 7.84], [2.48, 4.5, 0.83], [9.57, 1.02, 6.66], [2.2, 6.78, 4.22], [3.17, 0.91, 3.81], [0.66, 6.74, 9.2], [4.3, 10.07, 8.02], [9.56, 6.43, 1.08], [6.26, 2.21, 0.81]], "W": [[4.68, 1.29, 5.9], [8.88, 8.94, 1.61], [0.84, 8.89, 0.05], [3.86, 2.64, 1.66], [3.55, 5.17, 2.94], [1.79, 4.5, 8.77], [2.13, 0.65, 6.71], [3.62, 8.89, 5.74]]}}, "density": {"method": "The volume that VASP's r²SCAN gave after the learned potential's quench.", "known_error": "Against 31 measured amorphous metals it was 3% high on average, and its root-mean-square error in a change was 9%.", "g_per_cm3": 8.69}}